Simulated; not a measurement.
{"formula": "NiSe2", "space_group": "Pa-3", "property": "sound speeds, the Debye temperature, and rough estimates of the thermal conductivity", "method": {"name": "Christoffel's equation for sound, starting from the crystal as relaxed in MS2", "program": "VASP 6.6.1", "run_in": "MS2", "by_quantity": ["Debye temperature, longitudinal speed of sound, transverse speed of sound: MS2, from the elastic constants"], "in_general": "The elastic constants, from strained cells in the ground state's own method, give the speeds and the Debye temperature. Cahill's model gives the conductivity of a glass, and Slack's formula a rough one for the crystal, with no scattering calculated and the anharmonicity guessed from Poisson's ratio. In our test on 51 measured crystals, with r²SCAN's elastic constants, Slack's was typically off by a factor of 2.6, either way. The ground state's own program gives the stresses. Our own scripts fit the elastic constants to them, and apply the published formulas.", "caveats": ["The ground state's runs didn't search the filling of the open d or f shell, so a state of lower energy, perhaps with a gap, may have been missed.", "In our tests on magnetic metals, MS2's runs in VASP on one structure settled in states up to 0.17 eV per atom apart."]}, "values": {"longitudinal_sound_speed_of_a_polycrystal_in_km/s": 4.82, "shear_sound_speed_of_a_polycrystal_in_km/s": 2.95, "Debye_mean_of_the_sound_speeds_in_km/s": 3.25, "highest_sound_speed_in_any_direction_in_km/s": 4.91, "lowest_sound_speed_in_any_direction_in_km/s": 2.87, "acoustic_impedance_of_a_polycrystal_in_MRayl": 32.2, "Debye_temperature_from_the_elastic_constants_in_K": 370, "least_lattice_thermal_conductivity_at_300_K_by_Cahill's_model_in_W/(m_K)": 0.8, "lattice_thermal_conductivity_at_300_K_by_Slack's_formula_in_W/(m_K)": null}, "structure": {"cell": {"a": 5.998}, "sites": [["Ni", "4a", 0, 0, 0], ["Se", "8c", 0.3853, 0.3853, 0.3853]], "relaxed_in": "MS2", "starting_structure": "a measured one from the Crystallography Open Database"}, "notes_on_the_results": {"notes": ["Sound, from the elastic constants by VASP's MS2: in a polycrystal 4.82 km/s lengthwise and 2.95 in shear, from a bulk modulus of 77.9 GPa, a shear modulus of 57.9 GPa and a density of 6.67 g/cm³. Its acoustic impedance is 32.2 MRayl.", "The three waves' speeds in km/s are 4.91, 2.87 and 2.87 along a. Over all directions they range from 2.87 to 4.91.", "Debye temperature: 370 K, from a mean speed of 3.25 km/s, which is over the single crystal's directions and weights the slowest waves most.", "Cahill's model gives 0.80 W/(m K) at 300 K for the conductivity that its lattice would have as a glass, which is roughly the least that it could have.", "In MS2 it is a metal, whose electrons carry and scatter heat, so Slack's estimate is left out."]}, "run_times": {"this_calculation": ["The learned potential PET-OMat, finite-difference Hessian to precondition DFT's relaxation, 7 runs (12 atoms): 8 to 10 s each on 4 vCPUs (Intel Xeon), summing to 65 s.", "VASP, MS2 relaxation in a fixed cell for the elastic constants, 7 runs (12 atoms, 10×10×10 k-mesh, spin-polarised): from 46 min (3 steps) to 2.5 h (5 steps) on 32 vCPUs, summing to 14 h.", "Together these used 450 vCPU-hours."]}}